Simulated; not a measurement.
{"material": "amorphous SiO₂/largely crystalline HfO₂ with an oxide layer of 50% Al and 50% La", "family": "dipole layers between amorphous silica and largely crystalline hafnia", "design": {"dopant": "Al", "codopant": "La", "share": 50}, "added_cations_1e14_per_cm2": {"Al": 3.63, "La": 3.63}, "method": "Learned potentials made this structure. NEP89 quenched the two films, and PET-MAD relaxed them, and then, with every mass set to 25 u, melted the middle of the stack at 5000 K, held it at 3200 K for 4.5 ps, cooled it to 1400 K in 9 ps and then to 100 K, and relaxed it. r²SCAN at 500 eV (PAW, Γ point, dipole correction) then relaxed it for up to 12 steps, towards 0.12 eV/Å. Atoms tagged 0 stayed where the potentials put them, and those tagged 2 moved as one body. The undoped stacks' and crystalline oxides' values were calculated beforehand in the DFT code, with the same PAW files. A threshold shift is the vacuum step of a blank, which is the same stack with a layer of HfO₂, less this stack's.", "check_against_measurements": "This method missed its check: for six elements, differences between mean shifts were 0.32 V off, where 0.25 was allowed and predicting no change gives 0.44. That supports a large change's direction, and not its size. The other quantities are unchecked. Measured with Al alone, in other stacks: +40 mV for each 10¹⁴/cm² (Suarez-Segovia et al., IEEE Electron Device Letters), and +0.12 V for 0.56 nm of its oxide (Zheng et al., IEEE Transactions on Electron Devices, 2022).", "limits": "There is no silicon channel, gate metal or fixed charge, and the layer was put at the interface by hand. The potentials have no explicit long-range electrostatics. PET-MAD's energies favour large dipoles more than r²SCAN's do, so it probably exaggerates differences between layers. The slab's free faces can set its gap. The melt's height is fixed by an assumed volume for each oxide, which the added thickness mostly repeats.", "note": "This is one small glass. Its step scatters from glass to glass by 0.6 to 1.2 V, depending on the layer, so only the mean of many is a prediction. A state's shares are as the DFT code divides it among the atoms, and another division would give other shares.", "zero_of_the_shifts": "The blank only adds HfO₂ to HfO₂, which should shift nothing, yet its vacuum step lies 0.26 ± 0.05 V from that of the stack with no layer, for an unknown cause. So the zero of these shifts is unsure by about that much, and those from the blank were mostly more negative than the measured ones.", "threshold_shift_of_all_cells_V": {"mean": -0.405, "standard_error": 0.08, "cells": 128, "mean_from_the_stack_with_no_layer": -0.14}, "r2SCAN": {"vacuum_step_hafnia_less_silica_eV": 1.07, "slab_gap_eV": 1.89, "highest_filled_state_shares": {"O": 0.95, "Si": 0.0, "Hf": 0.05, "Al": 0.0, "La": 0.0}, "lowest_empty_state_shares": {"O": 0.49, "Si": 0.5, "Hf": 0.0, "Al": 0.0, "La": 0.02}, "threshold_shift_V": -3.069, "largest_force_left_eV_per_angstrom": 0.073, "dopants": {"Al": {"effective_coordination_number": 3.95, "oxygen_bond_angstrom": 1.774, "share_of_its_oxygens_on_Si": 0.43, "share_of_its_oxygens_on_Hf": 0.57}, "La": {"effective_coordination_number": 4.9, "oxygen_bond_angstrom": 2.393, "share_of_its_oxygens_on_Si": 0.35, "share_of_its_oxygens_on_Hf": 0.53}}, "Si_O_Si_bridges": 42, "oxygens_on_one_Si": 11, "O_O_bonds": 0}, "HSE06_on_that_structure": {"vacuum_step_hafnia_less_silica_eV": 1.071, "slab_gap_eV": 2.842}, "structure_from_the_learned_potentials": {"cell_angstrom": [10.5, 10.5, 29.0], "elements": "O O O O Si O O Si O O O Si O O Si O O Si O O O O O O O O O O Si O Si O Si O O Si O Si O O O O Si O Si O O Si O O Si Si Si O O Si O O O O O Si Si O Si Si O Si Si Si O O O O O O O O O O O Hf Hf O Hf Hf O O O O O O O O O O O O O Hf O Hf O Hf O O O Hf O O O O Hf O O O O O Hf O Hf O Hf Hf Hf Hf Hf Hf Hf Hf O O O Hf Hf O O Hf O O O Hf O Hf O Al La O Al O O La O La O Al La O O O O O Al O", "tags": "10111101010011110011001101001001100010001001010101010111000000010100100111211111222121211122212122222212121112221111221211211111212212222222111211111111111111111111", "positions_angstrom": [[1.446, 1.953, 9.894], [8.316, 8.392, 5.402], [3.871, 5.306, 11.889], [2.406, 0.41, 11.764], [2.76, 1.749, 10.909], [6.868, 4.976, 13.978], [6.318, 6.711, 5.223], [3.604, 4.005, 12.798], [1.421, 1.264, 5.477], [6.6, 0.62, 10.218], [6.534, 1.057, 5.902], [5.37, 5.598, 5.915], [4.538, 9.579, 10.207], [4.445, 5.054, 9.432], [7.743, 10.195, 10.995], [2.662, 2.961, 11.963], [9.181, 1.003, 5.543], [1.27, 0.757, 8.774], [7.124, 9.474, 12.309], [5.108, 9.347, 14.094], [0.269, 9.429, 5.678], [5.67, 9.144, 5.71], [2.013, 9.052, 14.792], [3.345, 7.476, 9.002], [2.613, 5.385, 7.518], [5.052, 3.292, 13.094], [7.86, 4.992, 8.079], [8.038, 2.604, 7.26], [5.064, 5.547, 10.848], [3.978, 0.631, 5.678], [2.709, 4.539, 6.134], [9.455, 4.563, 10.403], [4.008, 8.105, 10.352], [3.137, 3.019, 6.431], [5.168, 0.045, 7.975], [8.206, 8.943, 8.302], [1.236, 9.886, 9.697], [0.126, 0.5, 6.061], [1.202, 4.577, 5.542], [2.591, 0.856, 7.847], [7.242, 7.733, 14.416], [9.595, 8.329, 7.723], [6.825, 8.054, 5.984], [5.236, 7.161, 10.807], [2.78, 1.459, 6.346], [4.143, 1.611, 10.069], [8.992, 4.563, 5.74], [0.827, 8.453, 13.804], [10.44, 6.802, 5.749], [6.383, 4.776, 11.329], [10.389, 5.257, 6.222], [1.731, 9.525, 11.227], [3.793, 6.082, 8.359], [0.635, 9.04, 12.307], [7.108, 1.723, 17.781], [6.716, 9.16, 13.887], [3.939, 5.173, 5.246], [8.042, 10.459, 7.737], [7.034, 8.044, 7.613], [0.086, 0.824, 7.673], [4.993, 6.322, 7.315], [9.786, 8.22, 6.108], [7.77, 4.099, 6.73], [8.122, 8.985, 9.902], [9.235, 4.966, 8.949], [5.148, 0.4, 9.564], [6.305, 4.276, 6.071], [5.329, 0.082, 6.352], [6.555, 3.966, 12.768], [7.97, 1.132, 6.625], [10.423, 5.112, 7.857], [2.746, 8.264, 11.343], [1.372, 2.758, 16.229], [9.742, 3.621, 20.156], [5.662, 7.116, 23.723], [9.684, 6.916, 20.052], [4.548, 3.585, 20.186], [6.909, 3.805, 19.258], [7.824, 8.888, 18.344], [4.399, 1.859, 18.043], [8.424, 1.865, 21.96], [1.704, 8.862, 23.349], [4.29, 0.113, 22.25], [4.428, 0.198, 20.088], [9.538, 3.615, 22.25], [5.568, 5.3, 19.679], [5.702, 5.36, 21.767], [9.73, 5.209, 18.086], [6.939, 6.871, 19.628], [7.415, 5.849, 17.006], [8.103, 7.111, 23.775], [2.852, 0.113, 23.773], [3.175, 5.363, 21.961], [4.464, 3.53, 16.05], [0.411, 7.115, 23.721], [9.686, 2.04, 18.142], [5.662, 3.612, 23.724], [0.454, 8.861, 21.764], [2.852, 3.612, 23.777], [1.703, 5.362, 23.349], [8.103, 0.112, 23.773], [6.956, 8.862, 23.35], [7.662, 2.846, 12.622], [1.704, 1.861, 23.349], [1.932, 6.529, 19.157], [0.452, 5.363, 21.763], [9.724, 0.319, 20.057], [0.564, 9.024, 16.577], [4.474, 7.121, 20.079], [3.175, 1.864, 21.96], [8.426, 8.862, 21.96], [8.423, 5.364, 21.959], [8.563, 6.976, 18.389], [9.918, 1.546, 14.349], [1.683, 3.652, 19.03], [4.776, 8.858, 18.262], [8.103, 3.614, 23.777], [5.702, 1.855, 21.767], [3.428, 7.23, 18.163], [0.452, 1.854, 21.765], [2.732, 3.699, 17.227], [0.807, 6.861, 14.064], [6.955, 1.861, 23.351], [6.111, 8.798, 19.708], [3.462, 0.036, 18.271], [0.515, 5.336, 19.675], [0.52, 1.967, 19.66], [8.507, 3.619, 18.005], [4.289, 3.614, 22.253], [5.735, 1.949, 19.582], [2.852, 7.112, 23.774], [5.703, 8.861, 21.767], [1.745, 0.829, 18.661], [9.54, 0.114, 22.248], [6.955, 5.363, 23.351], [3.175, 8.863, 21.96], [0.412, 3.615, 23.719], [4.29, 7.115, 22.25], [5.662, 0.114, 23.722], [0.411, 0.113, 23.721], [8.762, 3.527, 16.032], [8.484, 0.315, 18.516], [9.632, 10.404, 16.713], [9.54, 7.114, 22.248], [3.925, 0.034, 16.233], [1.506, 5.34, 14.762], [5.285, 5.673, 15.683], [2.097, 5.42, 16.436], [3.825, 9.063, 15.265], [0.1, 4.338, 14.325], [7.434, 10.418, 14.742], [5.585, 1.611, 15.882], [9.924, 7.535, 16.878], [8.766, 6.019, 15.059], [10.045, 9.089, 14.594], [10.327, 2.932, 15.41], [9.755, 2.542, 12.118], [4.448, 5.445, 17.978], [9.025, 0.618, 11.278], [2.166, 8.874, 17.71], [2.92, 4.633, 14.062], [3.996, 7.516, 16.074], [9.151, 0.106, 14.982], [6.93, 0.222, 19.85]]}, "structure_after_r2SCAN": {"cell_angstrom": [10.5, 10.5, 29.0], "elements": "O O O O Si O O Si O O O Si O O Si O O Si O O O O O O O O O O Si O Si O Si O O Si O Si O O O O Si O Si O O Si O O Si Si Si O O Si O O O O O Si Si O Si Si O Si Si Si O O O O O O O O O O O Hf Hf O Hf Hf O O O O O O O O O O O O O Hf O Hf O Hf O O O Hf O O O O Hf O O O O O Hf O Hf O Hf Hf Hf Hf Hf Hf Hf Hf O O O Hf Hf O O Hf O O O Hf O Hf O Al La O Al O O La O La O Al La O O O O O Al O", "tags": "10111101010011110011001101001001100010001001010101010111000000010100100111211111222121211122212122222212121112221111221211211111212212222222111211111111111111111111", "positions_angstrom": [[1.396, 1.971, 9.846], [8.316, 8.392, 5.402], [3.712, 5.361, 11.832], [2.318, 0.428, 11.744], [2.671, 1.772, 10.9], [6.514, 5.082, 14.036], [6.318, 6.711, 5.223], [3.338, 4.106, 12.768], [1.421, 1.264, 5.477], [6.529, 0.646, 10.19], [6.534, 1.057, 5.902], [5.37, 5.598, 5.915], [4.434, 9.6, 10.171], [4.443, 5.059, 9.423], [7.616, 10.205, 11.027], [2.503, 3.008, 11.899], [9.181, 1.003, 5.543], [1.27, 0.757, 8.774], [6.859, 9.482, 12.266], [4.678, 9.47, 13.941], [0.269, 9.429, 5.678], [5.67, 9.144, 5.71], [1.596, 9.238, 14.685], [3.318, 7.47, 8.991], [2.613, 5.385, 7.518], [4.757, 3.369, 13.155], [7.86, 4.992, 8.079], [8.038, 2.604, 7.26], [4.969, 5.575, 10.869], [3.978, 0.631, 5.678], [2.709, 4.539, 6.134], [9.423, 4.572, 10.406], [3.922, 8.127, 10.36], [3.137, 3.019, 6.431], [5.168, 0.045, 7.975], [8.206, 8.943, 8.302], [1.208, 9.884, 9.658], [0.126, 0.5, 6.061], [1.202, 4.577, 5.542], [2.591, 0.856, 7.847], [6.765, 7.861, 14.445], [9.595, 8.329, 7.723], [6.825, 8.054, 5.984], [5.15, 7.187, 10.825], [2.78, 1.459, 6.346], [4.066, 1.629, 10.068], [8.992, 4.563, 5.74], [0.429, 8.611, 13.718], [10.44, 6.802, 5.749], [6.237, 4.77, 11.395], [10.389, 5.257, 6.222], [1.636, 9.544, 11.214], [3.793, 6.082, 8.359], [0.432, 9.088, 12.171], [6.553, 2.081, 17.664], [6.299, 9.277, 13.837], [3.939, 5.173, 5.246], [8.042, 10.459, 7.737], [7.034, 8.044, 7.613], [0.086, 0.824, 7.673], [4.993, 6.322, 7.315], [9.786, 8.22, 6.108], [7.77, 4.099, 6.73], [8.076, 9.026, 9.901], [9.235, 4.966, 8.949], [5.076, 0.42, 9.565], [6.305, 4.276, 6.071], [5.329, 0.082, 6.352], [6.287, 4.016, 12.876], [7.97, 1.132, 6.625], [10.423, 5.112, 7.857], [2.646, 8.282, 11.333], [0.999, 2.966, 16.229], [9.101, 3.957, 19.984], [5.02, 7.473, 23.604], [9.097, 7.253, 19.946], [3.932, 3.936, 20.056], [6.325, 4.119, 19.204], [7.249, 9.221, 18.239], [3.788, 2.234, 17.913], [7.782, 2.222, 21.842], [1.062, 9.219, 23.23], [3.648, 0.47, 22.131], [3.83, 0.573, 19.959], [8.896, 3.972, 22.131], [5.003, 5.633, 19.585], [5.06, 5.716, 21.648], [9.202, 5.567, 17.97], [6.351, 7.221, 19.533], [6.889, 6.038, 17.004], [7.462, 7.468, 23.656], [2.21, 0.47, 23.655], [2.533, 5.72, 21.843], [4.015, 3.882, 15.943], [-0.231, 7.472, 23.602], [9.16, 2.331, 17.993], [5.02, 3.969, 23.606], [-0.188, 9.218, 21.645], [2.21, 3.969, 23.658], [1.062, 5.719, 23.23], [7.461, 0.469, 23.654], [6.314, 9.218, 23.232], [7.371, 2.874, 12.773], [1.062, 2.217, 23.23], [1.336, 6.858, 18.954], [-0.19, 5.72, 21.644], [9.108, 0.673, 19.954], [0.058, 9.26, 16.454], [3.871, 7.457, 19.959], [2.533, 2.221, 21.842], [7.784, 9.219, 21.841], [7.782, 5.721, 21.84], [7.982, 7.316, 18.316], [9.53, 1.726, 14.41], [1.105, 3.982, 18.951], [4.234, 9.23, 18.168], [7.461, 3.971, 23.658], [5.06, 2.212, 21.648], [2.9, 7.571, 18.073], [-0.19, 2.211, 21.646], [2.308, 4.008, 17.216], [0.35, 7.019, 13.977], [6.313, 2.218, 23.232], [5.546, 9.159, 19.619], [2.902, 0.383, 18.138], [-0.043, 5.676, 19.564], [-0.048, 2.289, 19.55], [7.981, 3.958, 18.007], [3.647, 3.971, 22.134], [5.13, 2.3, 19.484], [2.21, 7.469, 23.656], [5.061, 9.217, 21.648], [1.194, 1.099, 18.667], [8.898, 0.47, 22.129], [6.313, 5.719, 23.232], [2.533, 9.22, 21.841], [-0.23, 3.972, 23.6], [3.648, 7.472, 22.131], [5.02, 0.471, 23.604], [-0.231, 0.47, 23.602], [8.398, 3.847, 16.014], [7.914, 0.644, 18.402], [9.124, 10.612, 16.631], [8.898, 7.47, 22.129], [3.457, 0.335, 16.07], [1.086, 5.483, 14.619], [4.877, 6.025, 15.629], [1.612, 5.643, 16.276], [3.391, 9.334, 15.155], [-0.292, 4.425, 14.222], [6.971, 10.582, 14.643], [5.084, 1.953, 15.77], [9.365, 7.829, 16.776], [8.409, 6.141, 15.116], [9.634, 9.328, 14.421], [9.928, 3.121, 15.47], [9.486, 2.653, 12.244], [3.877, 5.755, 17.881], [8.86, 0.636, 11.399], [1.648, 9.21, 17.59], [2.48, 4.784, 13.881], [3.531, 7.823, 16.018], [8.675, 0.288, 14.903], [6.35, 0.58, 19.73]]}, "run_times": ["melt and quench of 2 cells with the learned potential PET-MAD, 64 runs (164 atoms): 2,289 to 4,539 s each on 4 vCPUs (AMD EPYC, Intel Xeon).", "r²SCAN relaxation, 128 runs (164 atoms): 127 to 995 s each on 16 vCPUs (AMD EPYC, Intel Xeon).", "HSE06 single point, 4 runs (164 atoms): 463 to 758 s each on 16 vCPUs (AMD EPYC)."]}